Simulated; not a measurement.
{"formula": "C10H4I2", "space_group": "P2_1/c", "property": "effective masses", "method": {"name": "r²SCAN+rVV10 without spin–orbit coupling or phonons, as the bare bands' conductivity masses, averaged over each edge's carriers at 300 K", "program": "The DFT code and BoltzTraP2 26.3.1"}, "notes": ["A carrier's mass is the harmonic mean over directions.", "The distance to the next band is the least at one k-point, among the states within 0.1 eV of the edge.", "Spin–orbit coupling on its heavy atoms can change the masses markedly.", "Values are capped at 50 mₑ. A heavier mass is only rough, and the interpolation's noise can make it far too light.", "Coordinates of k are in the reciprocal axes of the conventional cell.", "The remaining notes are on the crystal's structure and ground state.", "In a crystal of molecules, the gap in r²SCAN+rVV10 was typically 35 to 45% narrower than by G₀W₀ in our tests."], "caution": "Some of these results are doubtful; see the notes after them.", "values": {"electron_mass_mₑ": 2.3, "electron_masses_by_direction_mₑ": {"at 15° from [10−1]": 1.1, "at 22° from [101]": 2.7, "along b": "over 50"}, "electron_density_of_states_mass_mₑ": 3.8, "effective_density_of_conduction_states_at_300_K_per_cm3": 1.9e+20, "conduction_bottom_at": "Γ", "distance_to_the_next_conduction_band_eV": 0.0, "hole_mass_mₑ": 5.8, "hole_masses_by_direction_mₑ": {"along b": 3.6, "at 2° from c": 5.2, "at 2° from the normal to the bc plane": 21}, "hole_density_of_states_mass_mₑ": 9.0, "effective_density_of_valence_states_at_300_K_per_cm3": 6.8e+20, "valence_top_at": "zone-boundary point k = (0.5, 0, 0)", "distance_to_the_next_valence_band_eV": 0.0}, "structure": {"cell": {"a": 4.124, "b": 16.77, "c": 7.827, "beta": 116.46}, "sites": [["C", "4e", 0.0067, 0.049, 0.1467], ["C", "4e", 0.0099, 0.0993, 0.2928], ["C", "4e", 0.0073, 0.1438, 0.4148], ["C", "4e", 0.239, 0.5639, 0.5444], ["C", "4e", 0.2458, 0.5157, 0.6891], ["H", "4e", 0.4279, 0.613, 0.5773], ["H", "4e", 0.4386, 0.5276, 0.8357], ["I", "4e", 0.0086, 0.2216, 0.606]], "relaxed_in": "r²SCAN+rVV10", "starting_structure": "a measured one from the Crystallography Open Database"}, "ground_state": {"method": "r²SCAN+rVV10", "program": "dft", "energy_above_hull_meV_per_atom": 493, "magnetic_order": "none"}, "notes_on_the_results": {"notes": ["Electrons, whose edge lies at Γ: 1.08 mₑ at 15° from [10−1], 2.66 at 22° from [101] and 160 along b, with a harmonic mean of 2.30. Their density-of-states mass, with all bands and valleys, is 3.80 mₑ. At the edge's own wavevector, the next band lies 0.01 eV higher. Among the states within 0.1 eV of the edge, that vertical distance falls to zero.", "The valence band comes within 0.02 eV of its top at Γ too."], "on_the_method": {"known_error": "We have no test on crystals of molecules or on bands as narrow as its holes', whose masses depend strongly on the functional, and whose real carriers often hop as small polarons."}}, "run_times": {"this_property": ["r²SCAN+rVV10 single point with band energies, 7 runs (32 atoms, 24 k-points): from 8 s (bands at 2 k-points) to 55 s (bands at 320 k-points) on 16 vCPUs, summing to 3.2 min.", "BoltzTraP2, band interpolation and Boltzmann transport (32 atoms, 6 bands, 675 irreducible k-points): 19 s on 4 vCPUs (AMD EPYC).", "Together these used 53 vCPU-minutes."]}}